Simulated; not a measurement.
{"series": "Guests making the same hops into vacancies of amorphous Ni₅₀Ta₅₀, in which only the guest changes", "guest": "Al", "host": "amorphous Ni₅₀Ta₅₀", "what": "One Al atom on a site of Ni or Ta, hopping into a vacancy of that site's element beside it. A real glass needn't diffuse by vacancies, which can close up, above all when it's warm.", "method": "Plane-wave PAW DFT in our DFT code, in neutral cells at the host's own lattice, with a Gaussian smearing of 0.1 eV and no vibrational terms. r²SCAN relaxed the atoms to about 0.025 eV/Å, and ran climbing-image elastic bands to 0.06, at the one k-point (¼, ¼, ¼) and without the program's default test that a top has only one unstable direction. Its energies are single points with a search for lower electronic states, on a shifted 2×2×2 mesh, with a smooth cutoff centred on 510 eV, and are extrapolated to no smearing. PBEsol and RPBE have the same structures, scaled to the host's volume in that functional, with no relaxation or search of their own, so a very low barrier can come out negative. They start from r²SCAN's state, or for a foreign guest from V to Ni afresh, with a moment on it.", "search": "The learned potential PET-MAD-S 1.6 tried 96 random vacancies, each with up to three of its nearest like atoms. 76 stayed open at both ends of a hop with a barrier, and each took its easiest such hop. r²SCAN ran 12 of them for the host's own atom, and these are among those that it confirmed. So they aren't a fair sample of all its sites, and probably favour that atom over a guest. A guest starts from that atom's band. The potential also relaxed three bowed paths for it, and r²SCAN ran the lowest that went another way, if that was about as low. Other neighbours' hops, and the vacancy's way back round the guest, weren't tried.", "definitions": "The substitution energy is that of exchanging a host atom for the guest, with both elements as reservoirs. It and the binding count from any lower state to which the host relaxed once its atom was put back (host_settled_by_eV). A vacancy's formation energy is against its own element too. The binding is positive where the guest makes the vacancy cheaper to form. The barrier is the path's top over its start. The activation over the host's own atom is the guest's barrier, less that atom's on the same hop and less the binding. An element's reference is its crystal, relaxed in each functional: face-centred cubic Al; face-centred cubic Ni (μB an atom: 0.7 in r²SCAN, 0.6 in PBEsol, 0.7 in RPBE); body-centred cubic Ta. A rate is (kT/h) exp(−barrier/kT), with that prefactor assumed, for a guest that is already at the start. It ignores the hop back, and so is no rate of diffusion. Neighbours lie within 0.45 Å of the sum of the two covalent radii. Charges and volumes are Bader's, and are null where the program warned of unstable basins at or beside the guest, and for Be, whose charges proved erratic. Moments are Hirshfeld's, and in a host that is otherwise no magnet a small one on the cell alone may be an artefact. atoms_near lists those within 3.6 Å of the guest, by their x, y and z from it in Å. band is at the one k-point, and gives each image's distance of the guest from its start in Å, and its energy in eV. Of the other bands, an unfinished one was usually stopped as too high, so its top is no saddle, and one to no well ends under 0.05 eV below its top. band's_warnings are the program's own codes. estimated_change_at_a_relaxed_volume_eV comes from the pressures and the bulk modulus, and isn't included in any value.", "lab_check": "This missed its check. In 14 cases in glasses of metals alone, changes between guests in the main method's mean activation over the host's own atom were set against those in measured activation energies of diffusion (Hahn et al., 1987; Dörner and Mehrer, 1991; Sharma et al., 1994; Faupel et al., 2003). They were off by a mean of 0.28 eV, or 99% of their measured size, and 3 of the 6 over 0.3 eV had the right sign. No barrier, binding, substitution energy or vacancy's energy was checked by itself.", "known_errors": "Sites differ, and one guest's barriers in one host scatter by a median 60% of their mean. A missed path leaves a barrier too high. Twice as many bowed paths from another seed moved 48 barriers by a mean of 0.000 eV (0.0% of their mean size). Going from the one k-point to the mesh moved 1309 barriers of voids and vacancies by a mean of 0.05 eV (5% of their mean size), and a 3×3×3 mesh then moved 16 voids' barriers by a mean of 0.02 eV (1% of their mean size). VASP's r²SCAN, on the same structures, differed from 23 barriers by a mean of 0.005 eV (0.5% of their mean size). The test of a top's order left 13 voids' barriers unchanged, 12 of them in metallic glasses. Three more, in trial cells of nitrides, gave no comparison, as the repeat found a lower start. No larger cell was tried.", "the_host": {"cells": "3 periodic cells with no surface, chosen from four or five for a low energy and no strong Bragg peak, though so small a cell can be partly ordered or demixed. Learned potentials quenched them from the melt (NEP89, under 1 GPa, at about 2 and 8 K/ps). The learned PET-MAD-S 1.6 annealed each briefly and kept whichever of 450 or more local disturbances, swaps of unlike atoms among them, lowered it, and r²SCAN relaxed it to about zero stress. Such a glass can still settle further, and a deposited film can be more porous, less pure or crystalline.", "atoms_in_a_cell": {"Ni": 50, "Ta": 50}, "in_r²SCAN_without_spin": {"density_g_cm3": 13.91, "one_cell's_rough_bulk_modulus_GPa": 230, "states_at_the_Fermi_level_per_eV_and_atom": 0.83, "mean_Bader_charges_e": {"Ni": -0.81, "Ta": 0.81}}}, "over_the_hops": {"on_Ni_sites": {"substitution_energy_eV": {"count": 2, "mean": {"r²SCAN": -0.19, "PBEsol": -0.03, "RPBE": -0.1}, "r²SCAN's_range": [-0.37, -0.01], "r²SCAN's_standard_error": 0.18, "methods'_agreement_beyond_0.05_eV": {"on_each_member's_sign": {"agree": 1, "disagree": 0, "too_close_to_tell": 1}, "on_each_pair's_order": {"agree": 1, "disagree": 0}}}, "binding_to_the_vacancy_eV": {"count": 2, "mean": {"r²SCAN": -0.17, "PBEsol": -0.11, "RPBE": -0.12}, "r²SCAN's_range": [-0.35, 0.01], "r²SCAN's_standard_error": 0.18, "methods'_agreement_beyond_0.05_eV": {"on_each_member's_sign": {"agree": 1, "disagree": 0, "too_close_to_tell": 1}, "on_each_pair's_order": {"agree": 1, "disagree": 0}}}, "barrier_eV": {"count": 2, "mean": {"PBEsol": 1.62, "RPBE": 1.48}, "r²SCAN's_range": [0.31], "r²SCAN's_standard_error": 1.34, "methods'_agreement_beyond_0.05_eV": {"on_each_member's_sign": {"agree": 2, "disagree": 0}, "on_each_pair's_order": {"agree": 1, "disagree": 0}}}, "activation_over_the_host's_own_atom_eV": {"count": 2, "mean": {"PBEsol": 0.23, "RPBE": 0.25}, "r²SCAN's_range": [-0.27], "r²SCAN's_standard_error": 0.56, "methods'_agreement_beyond_0.05_eV": {"on_each_member's_sign": {"agree": 2, "disagree": 0}, "on_each_pair's_order": {"agree": 1, "disagree": 0}}}}, "on_Ta_sites": {"substitution_energy_eV": {"count": 2, "mean": {"r²SCAN": -0.87, "PBEsol": -0.79, "RPBE": -0.78}, "r²SCAN's_range": [-0.92, -0.82], "r²SCAN's_standard_error": 0.05, "methods'_agreement_beyond_0.05_eV": {"on_each_member's_sign": {"agree": 2, "disagree": 0}, "on_each_pair's_order": {"agree": 1, "disagree": 0}}}, "binding_to_the_vacancy_eV": {"count": 2, "mean": {"r²SCAN": -0.03, "PBEsol": 0.02, "RPBE": 0.02}, "r²SCAN's_range": [-0.05, -0.01], "r²SCAN's_standard_error": 0.02, "methods'_agreement_beyond_0.05_eV": {"on_each_member's_sign": {"agree": 0, "disagree": 0, "too_close_to_tell": 2}, "on_each_pair's_order": {"agree": 0, "disagree": 0, "too_close_to_tell": 1}}}, "barrier_eV": {"count": 2, "mean": {"r²SCAN": 0.35, "PBEsol": 0.27}, "r²SCAN's_range": [0.32, 0.37], "r²SCAN's_standard_error": 0.03, "methods'_agreement_beyond_0.05_eV": {"on_each_member's_sign": {"agree": 2, "disagree": 0}, "on_each_pair's_order": {"agree": 0, "disagree": 0, "too_close_to_tell": 1}}}, "activation_over_the_host's_own_atom_eV": {"count": 2, "mean": {"r²SCAN": 0.18, "PBEsol": 0.1, "RPBE": 0.06}, "r²SCAN's_range": [0.08, 0.27], "r²SCAN's_standard_error": 0.09, "methods'_agreement_beyond_0.05_eV": {"on_each_member's_sign": {"agree": 1, "disagree": 0, "too_close_to_tell": 1}, "on_each_pair's_order": {"agree": 1, "disagree": 0}}}}}, "hops": [{"hop": 1, "cell": 1, "between_sites_of": "Ni", "barrier_eV": {"r²SCAN": 0.31, "PBEsol": 0.27, "RPBE": 0.31}, "end_over_start_eV": {"r²SCAN": 0.21, "PBEsol": 0.2, "RPBE": 0.19}, "substitution_energy_eV": {"r²SCAN": -0.01, "PBEsol": 0.15, "RPBE": 0.07}, "binding_to_the_vacancy_eV": {"r²SCAN": -0.35, "PBEsol": -0.25, "RPBE": -0.26}, "activation_over_the_host's_own_atom_eV": {"r²SCAN": -0.27, "PBEsol": -0.33, "RPBE": -0.27}, "barrier_of_the_host's_own_atom_eV": {"r²SCAN": 0.93, "RPBE": 0.83}, "vacancy's_formation_energy_with_no_guest_eV": {"r²SCAN": 1.58, "PBEsol": 1.68, "RPBE": 1.55}, "log10_of_the_hop's_rate_per_s": {"100 °C": {"r²SCAN": 8.7, "PBEsol": 9.2, "RPBE": 8.8, "spread": 0.5}, "400 °C": {"r²SCAN": 10.8, "PBEsol": 11.1, "RPBE": 10.9, "spread": 0.3}}, "in_r²SCAN": {"with_no_vacancy": {"distance_from_the_site_Å": 0.1, "neighbours": {"Ni": {"count": 2, "shortest_Å": 2.3, "mean_Å": 2.37}, "Ta": {"count": 8, "shortest_Å": 2.66, "mean_Å": 2.78}}, "charge_e": 1.14, "volume_Å³": 8.7, "moment_μB": 0.0}, "at_the_start": {"neighbours": {"Ni": {"count": 1, "shortest_Å": 2.56, "mean_Å": 2.56}, "Ta": {"count": 8, "shortest_Å": 2.64, "mean_Å": 2.76}}, "charge_e": 0.57, "volume_Å³": 11.8, "moment_μB": 0.0, "atoms_near": "Ni -0.47 1.35 2.12; Ta 0.03 0.83 -2.51; Ta -2.24 -0.50 1.34; Ta -0.11 -2.60 0.59; Ta 2.45 0.77 -0.96; Ta 0.93 2.60 0.16; Ta -2.01 1.91 -0.18; Ta 1.92 0.13 2.02; Ta 1.36 -1.77 -2.01; Ni 2.96 -1.61 0.23"}, "at_the_top": {"neighbours": {"Ta": {"count": 8, "shortest_Å": 2.55, "mean_Å": 2.85}}, "charge_e": 0.74, "volume_Å³": 11.9, "moment_μB": 0.0, "atoms_near": "Ta 0.68 1.25 -2.12; Ta 0.56 -2.11 1.43; Ta -1.62 -0.01 2.08; Ta -1.42 2.37 0.47; Ta 2.00 -1.36 -1.45; Ta -2.74 0.02 -1.44; Ta 2.88 1.12 -0.27; Ta -2.15 -2.36 0.04; Ni 0.39 -3.07 -0.86; Ni 0.07 1.81 2.80; Ta -0.99 -1.90 -2.62; Ta 1.46 2.99 0.83; Ta 2.35 0.53 2.64"}, "moving_most_across_the_top": "the guest", "at_the_end": {"neighbours": {"Ni": {"count": 1, "shortest_Å": 2.78, "mean_Å": 2.78}, "Ta": {"count": 8, "shortest_Å": 2.56, "mean_Å": 2.76}}, "charge_e": null, "moment_μB": 0.0}, "neighbours_left_behind": 4, "other_atoms_that_moved_over_1_Å": [], "band": [[0.0, 0.0], [0.2, 0.06], [0.6, 0.27], [1.0, 0.35], [1.3, 0.3], [1.5, 0.25], [1.6, 0.23]], "moved_with_spin": false, "rise_in_the_cell's_pressure_from_start_to_top_GPa": -0.15, "estimated_change_at_a_relaxed_volume_eV": {"barrier": 0.0}}}, {"hop": 2, "cell": 1, "between_sites_of": "Ni", "barrier_eV": {"PBEsol": 2.96, "RPBE": 2.65}, "end_over_start_eV": {"r²SCAN": 2.53, "PBEsol": 2.64, "RPBE": 2.31}, "substitution_energy_eV": {"r²SCAN": -0.37, "PBEsol": -0.21, "RPBE": -0.27}, "binding_to_the_vacancy_eV": {"r²SCAN": 0.01, "PBEsol": 0.03, "RPBE": 0.01}, "activation_over_the_host's_own_atom_eV": {"PBEsol": 0.8, "RPBE": 0.77}, "barrier_of_the_host's_own_atom_eV": {"r²SCAN": 2.12, "PBEsol": 2.13, "RPBE": 1.87}, "vacancy's_formation_energy_with_no_guest_eV": {"r²SCAN": 0.81, "PBEsol": 0.81, "RPBE": 0.8}, "log10_of_the_hop's_rate_per_s": {"100 °C": {"r²SCAN": -27.4, "PBEsol": -27.1, "RPBE": -22.9, "spread": 4.5}, "400 °C": {"r²SCAN": -9.2, "PBEsol": -9.0, "RPBE": -6.7, "spread": 2.5}}, "in_r²SCAN": {"with_no_vacancy": {"distance_from_the_site_Å": 0.3, "neighbours": {"Ni": {"count": 6, "shortest_Å": 2.35, "mean_Å": 2.46}, "Ta": {"count": 6, "shortest_Å": 2.71, "mean_Å": 2.89}}, "charge_e": 1.73, "volume_Å³": 6.2, "moment_μB": 0.0}, "at_the_start": {"neighbours": {"Ni": {"count": 5, "shortest_Å": 2.37, "mean_Å": 2.45}, "Ta": {"count": 7, "shortest_Å": 2.69, "mean_Å": 2.94}}, "charge_e": 1.42, "volume_Å³": 7.8, "moment_μB": 0.0, "atoms_near": "Ni 1.07 -1.61 -1.37; Ni -2.28 -0.29 0.63; Ni -1.56 1.71 -0.67; Ni 2.44 0.32 -0.39; Ni -1.43 -0.15 -2.13; Ta -0.80 1.39 2.15; Ta 1.57 -1.82 1.31; Ta 1.10 0.92 -2.37; Ta -1.20 -2.60 -0.88; Ta 2.02 1.33 1.92; Ta 0.78 2.99 -0.04; Ta -1.19 -2.10 2.08"}, "at_the_top": {"neighbours": {"Ni": {"count": 2, "shortest_Å": 2.5, "mean_Å": 2.55}, "Ta": {"count": 7, "shortest_Å": 2.51, "mean_Å": 2.81}}, "charge_e": 0.88, "volume_Å³": 10.4, "moment_μB": 0.0, "atoms_near": "Ni -2.05 -0.24 -1.41; Ta -1.31 2.13 -0.05; Ta 1.52 -1.94 -0.48; Ni 1.76 0.57 -1.83; Ta -1.39 -2.24 0.40; Ta 2.04 1.77 0.26; Ta -0.52 -0.41 2.78; Ta 2.31 -0.40 2.11; Ni 0.65 -2.51 1.87; Ta -2.96 -0.28 1.35; Ni 0.82 -1.30 -3.05; Ta 0.38 2.22 2.61; Ni 3.43 -0.45 -0.13"}, "moving_most_across_the_top": "the guest", "at_the_end": {"neighbours": {"Ni": {"count": 2, "shortest_Å": 2.63, "mean_Å": 2.75}, "Ta": {"count": 8, "shortest_Å": 2.53, "mean_Å": 2.68}}, "charge_e": 0.68, "volume_Å³": 10.2, "moment_μB": 0.0}, "jump_Å": 2.54, "neighbours_left_behind": 7, "other_atoms_that_moved_over_1_Å": [], "band": [[0.0, 0.0], [0.1, 0.08], [0.3, 0.45], [0.8], [1.3, 2.66], [1.8, 2.97], [2.3, 2.83], [2.5, 2.67], [2.5, 2.58]], "moved_with_spin": false, "rise_in_the_cell's_pressure_from_start_to_top_GPa": 1.16, "estimated_change_at_a_relaxed_volume_eV": {"barrier": 0.02}}}, {"hop": 3, "cell": 2, "between_sites_of": "Ta", "barrier_eV": {"r²SCAN": 0.32, "PBEsol": 0.26, "RPBE": 0.26}, "end_over_start_eV": {"r²SCAN": -0.14, "PBEsol": -0.12, "RPBE": -0.11}, "substitution_energy_eV": {"r²SCAN": -0.82, "PBEsol": -0.73, "RPBE": -0.71}, "binding_to_the_vacancy_eV": {"r²SCAN": -0.01, "PBEsol": 0.07, "RPBE": 0.04}, "activation_over_the_host's_own_atom_eV": {"r²SCAN": 0.08, "PBEsol": 0.02, "RPBE": -0.03}, "barrier_of_the_host's_own_atom_eV": {"r²SCAN": 0.25, "PBEsol": 0.17, "RPBE": 0.26}, "vacancy's_formation_energy_with_no_guest_eV": {"r²SCAN": 1.51, "PBEsol": 1.63, "RPBE": 1.46}, "log10_of_the_hop's_rate_per_s": {"100 °C": {"r²SCAN": 8.6, "PBEsol": 9.4, "RPBE": 9.3, "spread": 0.8}, "400 °C": {"r²SCAN": 10.8, "PBEsol": 11.2, "RPBE": 11.2, "spread": 0.4}}, "in_r²SCAN": {"with_no_vacancy": {"distance_from_the_site_Å": 0.1, "neighbours": {"Ni": {"count": 3, "shortest_Å": 2.39, "mean_Å": 2.55}, "Ta": {"count": 9, "shortest_Å": 2.63, "mean_Å": 2.95}}, "charge_e": null, "moment_μB": 0.0}, "at_the_start": {"neighbours": {"Ni": {"count": 3, "shortest_Å": 2.43, "mean_Å": 2.55}, "Ta": {"count": 8, "shortest_Å": 2.78, "mean_Å": 3.01}}, "charge_e": 1.1, "volume_Å³": 10.9, "moment_μB": 0.0, "atoms_near": "Ni -1.17 -2.13 0.13; Ni -1.89 1.26 -1.02; Ni 2.05 1.80 -0.15; Ta -0.17 2.78 0.04; Ta 2.85 -0.54 -0.13; Ta 1.14 -2.19 1.56; Ta 1.02 -2.09 -1.80; Ta -1.39 -0.64 2.53; Ni -2.29 1.49 1.32; Ta 1.29 0.42 2.72; Ta -1.74 -1.30 -2.28; Ta -3.30 -0.63 -0.03"}, "at_the_top": {"neighbours": {"Ni": {"count": 3, "shortest_Å": 2.4, "mean_Å": 2.55}, "Ta": {"count": 4, "shortest_Å": 2.72, "mean_Å": 2.82}}, "charge_e": 1.17, "volume_Å³": 10.9, "moment_μB": 0.0, "atoms_near": "Ni -2.15 1.07 -0.13; Ni 1.82 1.60 0.68; Ta 0.83 -2.36 -1.06; Ni -1.37 -2.17 0.93; Ta -0.43 2.58 0.95; Ta 2.66 -0.75 0.66; Ta -2.00 -1.53 -1.49; Ni 1.88 -0.29 -2.50; Ni -1.78 0.62 -2.60; Ni -1.11 2.70 -1.52; Ta 0.91 -2.35 2.35; Ni -0.14 -1.04 -3.36"}, "moving_most_across_the_top": "the guest", "at_the_end": {"neighbours": {"Ni": {"count": 6, "shortest_Å": 2.47, "mean_Å": 2.63}, "Ta": {"count": 6, "shortest_Å": 2.8, "mean_Å": 2.94}}, "charge_e": 1.39, "volume_Å³": 9.1, "moment_μB": 0.0}, "jump_Å": 1.85, "neighbours_left_behind": 5, "other_atoms_that_moved_over_1_Å": [], "band": [[0.0, 0.0], [0.2, 0.05], [0.6, 0.19], [0.9, 0.26], [1.2, 0.15], [1.6, -0.09], [1.9, -0.19]], "moved_with_spin": false, "rise_in_the_cell's_pressure_from_start_to_top_GPa": -0.03, "estimated_change_at_a_relaxed_volume_eV": {"barrier": 0.0}}}, {"hop": 4, "cell": 3, "between_sites_of": "Ta", "barrier_eV": {"r²SCAN": 0.37, "PBEsol": 0.27, "RPBE": 0.31}, "end_over_start_eV": {"r²SCAN": -0.27, "PBEsol": -0.33, "RPBE": -0.25}, "substitution_energy_eV": {"r²SCAN": -0.92, "PBEsol": -0.85, "RPBE": -0.85}, "binding_to_the_vacancy_eV": {"r²SCAN": -0.05, "PBEsol": -0.02, "RPBE": -0.01}, "activation_over_the_host's_own_atom_eV": {"r²SCAN": 0.27, "PBEsol": 0.19, "RPBE": 0.15}, "barrier_of_the_host's_own_atom_eV": {"r²SCAN": 0.15, "PBEsol": 0.1, "RPBE": 0.17}, "vacancy's_formation_energy_with_no_guest_eV": {"r²SCAN": 2.99, "PBEsol": 3.06, "RPBE": 2.75}, "log10_of_the_hop's_rate_per_s": {"100 °C": {"r²SCAN": 7.9, "PBEsol": 9.2, "RPBE": 8.7, "spread": 1.3}, "400 °C": {"r²SCAN": 10.4, "PBEsol": 11.1, "RPBE": 10.8, "spread": 0.7}}, "in_r²SCAN": {"with_no_vacancy": {"distance_from_the_site_Å": 0.1, "neighbours": {"Ni": {"count": 5, "shortest_Å": 2.37, "mean_Å": 2.6}, "Ta": {"count": 7, "shortest_Å": 2.74, "mean_Å": 2.89}}, "charge_e": 1.32, "volume_Å³": 8.4, "moment_μB": 0.0}, "at_the_start": {"neighbours": {"Ni": {"count": 5, "shortest_Å": 2.38, "mean_Å": 2.52}, "Ta": {"count": 7, "shortest_Å": 2.92, "mean_Å": 3.08}}, "charge_e": 1.55, "volume_Å³": 8.9, "moment_μB": 0.0, "atoms_near": "Ni 1.08 1.47 1.53; Ni -0.05 -2.40 -0.59; Ni -1.58 -0.75 -1.77; Ni 0.06 0.90 -2.47; Ni 0.45 2.54 -0.64; Ta 1.74 -1.97 1.27; Ta -1.96 1.89 -1.18; Ta -1.41 1.90 1.79; Ta -2.93 -0.35 0.48; Ta 0.39 -0.15 3.19; Ta 0.53 -1.42 -2.88; Ta -1.05 -2.56 1.76"}, "at_the_top": {"neighbours": {"Ni": {"count": 5, "shortest_Å": 2.39, "mean_Å": 2.56}, "Ta": {"count": 2, "shortest_Å": 2.84, "mean_Å": 2.89}}, "charge_e": 1.55, "volume_Å³": 9.7, "moment_μB": 0.0, "atoms_near": "Ni 0.08 1.38 1.96; Ni -0.89 0.86 -2.08; Ni -0.51 2.49 -0.19; Ni -1.03 -2.39 -0.11; Ta 0.77 -2.07 1.78; Ni 1.32 -2.39 -0.82; Ni -2.51 -0.75 -1.28; Ta -0.48 -1.50 -2.48; Ni 2.04 2.25 0.77; Ni 3.02 -1.40 0.77; Ta 2.37 0.27 2.46; Ta -2.90 1.85 -0.73"}, "moving_most_across_the_top": "the guest", "at_the_end": {"neighbours": {"Ni": {"count": 8, "shortest_Å": 2.54, "mean_Å": 2.69}, "Ta": {"count": 6, "shortest_Å": 3.06, "mean_Å": 3.15}}, "charge_e": 1.46, "volume_Å³": 9.4, "moment_μB": 0.0}, "jump_Å": 2.32, "neighbours_left_behind": 7, "other_atoms_that_moved_over_1_Å": [], "band": [[0.0, 0.0], [0.5, 0.15], [1.1, 0.33], [1.5, 0.23], [1.8, 0.0], [2.1, -0.21], [2.3]], "moved_with_spin": false, "rise_in_the_cell's_pressure_from_start_to_top_GPa": -0.14, "estimated_change_at_a_relaxed_volume_eV": {"barrier": -0.01}}}], "run_times": ["r²SCAN relaxations and elastic bands in our DFT code, for a hop into a vacancy, 3 runs (99 atoms): 31 to 48 s each on one H100.", "searches for lower electronic states, and single points in r²SCAN, PBEsol and RPBE, in our DFT code, 10 runs (99 to 100 atoms): 58 to 198 s each on one H200.", "a search for paths on the learned potential PET-MAD-S 1.6, 4 runs (99 atoms): 397 to 506 s each on 4 vCPUs (AMD EPYC, Intel Xeon).", "r²SCAN relaxations and elastic bands in our DFT code, for a hop into a vacancy, 4 runs (99 atoms): 500 to 760 s each on 16 vCPUs (AMD EPYC).", "r²SCAN relaxations in our DFT code, of a guest on the host's site, 4 runs (100 atoms): 250 to 334 s each on 8 vCPUs (AMD EPYC).", "searches for lower electronic states, and single points in r²SCAN, PBEsol and RPBE, in our DFT code, 4 runs (100 atoms): 1,955 to 2,429 s each on 16 vCPUs (AMD EPYC).", "r²SCAN relaxations and elastic bands in our DFT code, for a hop into a vacancy (99 atoms): 27 s on one H200.", "r²SCAN relaxation of an element's crystal in our DFT code, 3 runs (1 atoms): 6 to 11 s each on 8 vCPUs (AMD EPYC).", "PBEsol relaxation of an element's crystal in our DFT code, 3 runs (1 atoms): 5 to 8 s each on 8 vCPUs (AMD EPYC).", "RPBE relaxation of an element's crystal in our DFT code, 3 runs (1 atoms): 6 to 9 s each on 8 vCPUs (AMD EPYC).", "searches for lower electronic states, and single points in r²SCAN, PBEsol and RPBE, in our DFT code (100 atoms): 60 s on one H100."]}